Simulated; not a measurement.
{"formula": "La2CuFeO6", "space_group": "R-3", "property": "orbital make-up of the electronic states", "method": {"name": "r²SCAN+U (U = 3 eV on Cu and 2.5 eV on Fe), with Löwdin's projections of the states", "program": "our DFT code", "known_error": "In our tests on eleven compounds of Cr to Ni, VASP's U, which acts on other orbitals than our DFT code's, gave the d states 1 to 9 points more of the valence edge, in one made the lowest empty state another band's, and moved the d states' centre up by up to 0.4 eV and the anion's p down by up to 0.6 in the five where those were compared, while another choice of orbitals often changes a share by 10 to 60% of itself."}, "notes": ["Our DFT code projects the states on free atoms' orbitals, made orthogonal by Löwdin's method, and our own script averages over energy, so counts and shares are approximate.", "A shell's centre is the mean energy of the middle 80% of its filled states, over all its element's atoms, and its marks are the means around their 10% and 90% points. Its count includes its share of the bonds, so a formally empty shell has one too.", "What a shell has below the lowest energy that is counted, as in the 2s bands of N, O and F, is left out, so its count can be short.", "Energies are from the valence-band top, and states are counted down to −12 eV. A shell may have gaps between its marks, so its centre is a mean and needn't be a level. Weight in a distant band can pull a mark far out, and the centre too.", "The U lowers the filled states of the shell that it acts on and raises the empty ones, so these figures depend on its size.", "The shares of the highest filled and the lowest empty state are means over any states that are degenerate with them. Those within 0.3 eV can differ, since a flatter band nearby can outweigh that state.", "The rest of the states lies in shells that aren't named, such as most elements' outer s, or in no orbital, as between the atoms. Most metals' empty p shells aren't projected on, so their neighbours' counts and shares take in part of that weight.", "The d shell of La is wide enough to take in part of the neighbours' states, so its weight in the filled states can be too high.", "The f shell of La is empty in the free atom, so its count is mixed in from other states, and its weight in the filled states depends much on the projection.", "The remaining notes are on the crystal's structure and ground state.", "In our tests on ten oxides and oxychlorides of divalent Cu, the gap in r²SCAN with a U missed measured ones by 0.4 eV on average, and was from 1.0 too narrow to 0.4 too wide.", "r²SCAN+U can choose the wrong magnetic order, or give one to a crystal that really has none.", "Where Cu is beyond divalent, the gap and the moments can be false: r²SCAN with a U gave both to LaCuO₃, whose films are paramagnetic metals (Wang et al., arXiv:2504.07369, 2025)."], "structure": {"cell": {"a": 5.545, "c": 13.3}, "sites": [["La", "6c", 0, 0, 0.2496], ["Cu", "3a", 0, 0, 0], ["Fe", "3b", 0, 0, 0.5], ["O", "18f", 0.0024, 0.4397, 0.2497]], "relaxed_in": "r²SCAN+U (U = 3 eV on Cu and 2.5 eV on Fe)", "starting_structure": "a calculated one, made by putting other elements into a structure from the Materials Project or the Crystallography Open Database and relaxing it with the learned potential PET-OMat"}, "values": {"filled_shells": {"La 5d": {"electrons_per_atom": 1.1, "centre_eV": -3.24, "lower_mark_eV": -5.6, "upper_mark_eV": -1.6}, "La 4f": {"electrons_per_atom": 0.2, "centre_eV": -2.41, "lower_mark_eV": -4.9, "upper_mark_eV": -1.3}, "Cu 3d": {"electrons_per_atom": 9.0, "centre_eV": -4.69, "lower_mark_eV": -6.4, "upper_mark_eV": -1.9}, "Fe 3d": {"electrons_per_atom": 5.6, "centre_eV": -5.85, "lower_mark_eV": -7.0, "upper_mark_eV": -2.0}, "O 2p": {"electrons_per_atom": 4.9, "centre_eV": -2.85, "lower_mark_eV": -5.7, "upper_mark_eV": -1.2}}, "shares_within_0.3_eV_of_the_valence_band_top_percent": {"O 2p": 75, "Fe 3d": 17, "Cu 3d": 3, "La 5d": 1, "La 4f": 1, "the rest": 4}, "shares_within_0.3_eV_of_the_conduction_band_bottom_percent": {"Cu 3d": 49, "O 2p": 41, "Fe 3d": 2, "La 4f": 1, "La 5d": 1, "the rest": 7}, "shares_of_the_highest_filled_state_percent": {"O 2p": 76, "Fe 3d": 19, "La 5d": 1, "La 4f": 1, "the rest": 3}, "shares_of_the_lowest_empty_state_percent": {"Cu 3d": 51, "O 2p": 37, "Fe 3d": 1, "La 4f": 1, "La 5d": 1, "the rest": 9}, "other_spins_edge_below_the_valence_band_top_eV": 0.58, "other_spins_edge_above_the_conduction_band_bottom_eV": 1.7, "top_and_bottom_have_opposite_spins": false}, "ground_state": {"method": "r²SCAN+U", "program": "our DFT code", "energy_above_hull_meV_per_atom": 0, "magnetic_order": "ferrimagnetic"}, "run_times": {"this_property": ["Our DFT code, r²SCAN+U single point with density of states (10 atoms, 7×7×7 k-mesh, 12×12×12 k-mesh for the density of states, spin-polarised): 33 s on 16 vCPUs (AMD EPYC)."]}}